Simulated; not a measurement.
{"formula": "Cs3NaV2Br9", "space_group": "C2/m", "property": "altermagnetism and spin splitting", "method": {"name": "r²SCAN+U+rVV10 (U = 1 eV on V)", "program": "dft", "known_error": "Its classing of a given order agreed with a second analysis for all 137 antiferromagnets in our tests, so it is as sure as the calculated order and structure."}, "notes": ["The remaining notes are on the crystal's structure and ground state.", "In our tests on five chlorides and bromides, the gap in r²SCAN with a U was up to 1.5 eV too narrow.", "r²SCAN+U+rVV10 can choose the wrong magnetic order, or give one to a crystal that really has none.", "With a U, an order of the d orbitals can distort a crystal far more than it really does."], "values": {"is_altermagnet": false, "largest_spin_moment_within_a_sphere_μB": 2.22}, "structure": {"cell": {"a": 13.07, "b": 7.619, "c": 9.347, "beta": 90.5}, "sites": [["Cs", "2a", 0, 0, 0], ["Cs", "4i", 0.3328, 0, 0.3395], ["Na", "2c", 0, 0, 0.5], ["V", "4i", 0.335, 0, 0.8352], ["Br", "2b", 0, 0.5, 0], ["Br", "4e", 0.25, 0.25, 0], ["Br", "4i", 0.1742, 0, 0.6828], ["Br", "8j", 0.0866, 0.2606, 0.3193]], "relaxed_in": "r²SCAN+U+rVV10 (U = 1 eV on V)", "starting_structure": "a calculated one from the Alexandria database"}, "ground_state": {"method": "r²SCAN+U+rVV10", "program": "dft", "energy_above_hull_meV_per_atom": 41, "magnetic_order": "antiferromagnetic"}, "notes_on_the_results": {"notes": ["In the calculated order, spins are parallel out to 5.28 Å, and opposed in all of the V–V pairs at 5.39 Å and in all at 7.56 Å. The real crystal's pattern can be another.", "It isn't an altermagnet, since a translation takes one spin's atoms to the other's, which makes the two spins' bands the same at every k-point. None of the orders that were searched is one.", "The remaining notes are on the crystal's structure and ground state.", "The crystal's relaxation began in space group P-3m1 with 15 atoms in the primitive cell, and didn't keep that symmetry."]}}